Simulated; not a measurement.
{"material": "amorphous Ta₁O₁.₈₂N₀.₄₅ on monolayer WS₂", "family": "amorphous insulators on monolayer channels", "design": {"channel": "WS2", "host": "Ta", "guest": null, "share": 0.2, "nitrogen": 0.2}, "what": "one periodic stack of amorphous Ta₁O₁.₈₂N₀.₄₅ and monolayer WS₂, with two interfaces", "formula": "Ta34W12H8N16O65S24", "method": "A stack is periodic, with one perfect trigonal prismatic sheet of 12 formula units between the two faces of a film of the insulator. The film was melted and quenched alone by the learned potential PET-MAD, with every mass set to 25 u, and four hydrogens on each face, which extra anions balance (two H₂O in an oxide). Restraints kept it within 21 Å, the anions apart, and each hydrogen on an anion near its face. That potential, with D3's dispersion, laid the sheet on the film and set the stack's height. Then r²SCAN+rVV10 relaxed its atoms for up to about eight steps at Γ, and r²SCAN at one other k-point lined up the sheet and the film's middle by the potentials at their atoms. The insulator's edges are medians over 6 cells of the glass alone, which PET-MAD quenched and r²SCAN relaxed. They are from PBE0 with 1/ε∞ of exact exchange, in one snapshot of PET-MAD's zero-point and 300 K vibrations. The sheet is cut from the 2H crystal, as r²SCAN+rVV10 relaxes that. Its edges are the free sheet's in HSE06, each moved as spin–orbit coupling moves r²SCAN's. The code is our DFT code, but for the crystal, the spin–orbit shifts and the glass's ε∞, which are VASP's.", "check_against_measurements": {"summary": "This method failed its check, against 20 barriers for holes by photoemission on MoS₂ and WS₂ of one or more layers. A change of insulator was 1.31 eV off (root mean square), where 0.5 was allowed and predicting no change gives 1.28. The values were 1.0 eV off, and the worst, one each of TiO₂ and ZnO, 2.5 eV. Three changes of channel on silica were 0.95 eV off, against 0.57. Six conduction edges by internal photoemission were from 0.4 eV too low to 1.4 eV too high. These figures are from before hydrogen was tethered to the anions in the melt. The channel's gap, which the barrier for electrons subtracts, is unchecked, as are the density, the permittivity and the bonds.", "properties": {}}, "caveats": ["The barriers rest on the dipoles of the film's faces, which the potential and the assumed amount of hydrogen set, and the standard errors leave that out. The potential feels no long-range field, and nothing keeps a film unpolarised. So a stack's barriers are for the film's middle, between faces whose own can differ by 2 eV. An insulator that is grown on a sheet may meet it quite differently, and its screening of the sheet's gap isn't included.", "A stack has a gap if r²SCAN gives it over 0.3 eV at its one k-point. The others are averaged in, and the mean is unsound if they are the majority.", "By our own rule, a cell is partly crystallised if its cations' strongest Bragg peak is over half a perfect crystal's. Glassy ones have 0.15 to 0.4 of it, and some lie between.", "The hybrid's gaps of these glasses can miss those of real films by about 2 eV either way. Silica's is 9.9 eV against a measured 8.9 (Afanas'ev and Stesmans, 2000).", "The quick quench leaves defects in some films, such as molecules of water, or silicon with under four anions."], "this_stack": {"electron_barrier_ev": 1.054, "hole_barrier_ev": 1.029, "r2scan_gap_at_one_k_point_ev": 2.051}, "mean_of_all_stacks": {"electron_barrier_ev": 0.338, "hole_barrier_ev": 1.748, "percent_with_a_gap": 100.0}, "partly_crystallised": false, "strongest_bragg_peak_of_the_cations": 0.247, "closest_pair_across_without_hydrogen": {"atoms": "S–O", "angstrom": 3.01}, "hydrogens_on_no_anion": 0, "oxygens_with_two_or_more_hydrogens": 2, "quench_ps": 14.4, "structure_from_learned_potential": {"lattice_angstrom": [[10.97, 0.0, 0.0], [-5.485, 9.5, 0.0], [0.0, 0.0, 25.797]], "sites_fractional": [["W", 0.1693, 0.6644, 0.0533], ["S", 0.8356, 0.3304, 0.9921], ["S", 0.8365, 0.3312, 0.1132], ["W", 0.3355, 0.9979, 0.0537], ["S", 0.0032, 0.6646, 0.9926], ["S", 0.0022, 0.6639, 0.1134], ["W", 0.1693, 0.1639, 0.0526], ["S", 0.8361, 0.8307, 0.9924], ["S", 0.8356, 0.8314, 0.1136], ["W", 0.3367, 0.4981, 0.0527], ["S", 0.0024, 0.1638, 0.9921], ["S", 0.0014, 0.1637, 0.1122], ["W", 0.5028, 0.831, 0.0534], ["S", 0.17, 0.498, 0.9927], ["S", 0.1693, 0.497, 0.1131], ["W", 0.5034, 0.3309, 0.0523], ["S", 0.1694, 0.9976, 0.9929], ["S", 0.1683, 0.9981, 0.1137], ["W", 0.6689, 0.6642, 0.053], ["S", 0.336, 0.331, 0.992], ["S", 0.3373, 0.331, 0.1123], ["W", 0.8348, 0.9967, 0.0526], ["S", 0.5027, 0.6652, 0.9925], ["S", 0.5021, 0.6639, 0.1136], ["W", 0.6694, 0.1642, 0.0529], ["S", 0.3365, 0.8325, 0.9937], ["S", 0.3356, 0.8307, 0.114], ["W", 0.8353, 0.4971, 0.0527], ["S", 0.5015, 0.1627, 0.9925], ["S", 0.503, 0.1653, 0.1136], ["W", 0.0023, 0.8309, 0.0532], ["S", 0.6692, 0.498, 0.992], ["S", 0.6687, 0.4971, 0.1132], ["W", 0.0021, 0.331, 0.0525], ["S", 0.6683, 0.9967, 0.9923], ["S", 0.6697, 0.998, 0.1136], ["Ta", 0.5992, 0.4325, 0.4439], ["O", 0.6786, 0.0401, 0.833], ["N", 0.1311, 0.7832, 0.7398], ["Ta", 0.1148, 0.469, 0.6527], ["O", 0.7356, 0.8985, 0.3482], ["Ta", 0.7322, 0.2576, 0.3428], ["Ta", 0.5124, 0.9941, 0.7838], ["O", 0.6974, 0.4098, 0.3815], ["O", 0.4667, 0.8076, 0.8075], ["O", 0.546, 0.1085, 0.3768], ["O", 0.0234, 0.5205, 0.7006], ["Ta", 0.6074, 0.4587, 0.3193], ["O", 0.4676, 0.2235, 0.5801], ["Ta", 0.3623, 0.1796, 0.744], ["O", 0.8215, 0.2425, 0.4112], ["O", 0.975, 0.0864, 0.4231], ["O", 0.9737, 0.9957, 0.7036], ["O", 0.0046, 0.9773, 0.3376], ["O", 0.2688, 0.559, 0.4778], ["O", 0.6417, 0.3117, 0.2909], ["O", 0.1691, 0.2914, 0.2094], ["O", 0.3241, 0.9374, 0.8099], ["Ta", 0.1729, 0.6633, 0.4554], ["O", 0.448, 0.5536, 0.7768], ["O", 0.2608, 0.2913, 0.7337], ["N", 0.9716, 0.6727, 0.821], ["Ta", 0.4436, 0.5014, 0.7078], ["Ta", 0.5534, 0.1277, 0.5581], ["N", 0.5107, 0.3593, 0.7117], ["O", 0.6532, 0.2082, 0.63], ["O", 0.5869, 0.678, 0.6847], ["O", 0.9279, 0.395, 0.3284], ["N", 0.2014, 0.3422, 0.3979], ["Ta", 0.772, 0.8407, 0.6851], ["O", 0.9607, 0.1408, 0.7976], ["O", 0.8894, 0.9987, 0.2326], ["O", 0.7658, 0.1249, 0.3073], ["O", 0.7352, 0.2645, 0.5288], ["Ta", 0.3892, 0.4647, 0.5605], ["N", 0.4788, 0.4883, 0.4849], ["O", 0.7013, 0.7686, 0.8451], ["Ta", 0.7982, 0.6816, 0.8095], ["N", 0.1766, 0.546, 0.7996], ["O", 0.0288, 0.2792, 0.6885], ["O", 0.2436, 0.7596, 0.5217], ["O", 0.6803, 0.4818, 0.8044], ["N", 0.7327, 0.9701, 0.6514], ["Ta", 0.2547, 0.8508, 0.681], ["N", 0.2413, 0.6857, 0.6371], ["O", 0.3785, 0.5018, 0.8796], ["O", 0.053, 0.0615, 0.599], ["O", 0.9534, 0.896, 0.824], ["N", 0.0531, 0.2208, 0.3138], ["Ta", 0.1258, 0.8763, 0.8052], ["O", 0.3355, 0.0626, 0.6893], ["Ta", 0.5991, 0.3659, 0.637], ["Ta", 0.1012, 0.2184, 0.5584], ["O", 0.7277, 0.9122, 0.7527], ["Ta", 0.791, 0.9608, 0.8173], ["O", 0.5079, 0.4735, 0.3838], ["Ta", 0.8861, 0.0392, 0.3032], ["O", 0.1634, 0.5746, 0.3897], ["O", 0.7434, 0.6246, 0.3041], ["N", 0.48, 0.4515, 0.6191], ["O", 0.4709, 0.6905, 0.4011], ["O", 0.2481, 0.0692, 0.4138], ["O", 0.7648, 0.5227, 0.4862], ["O", 0.804, 0.72, 0.7413], ["Ta", 0.3573, 0.6212, 0.8285], ["O", 0.3137, 0.8472, 0.4229], ["N", 0.6856, 0.9526, 0.4599], ["O", 0.2622, 0.2665, 0.5229], ["O", 0.2862, 0.5087, 0.6864], ["N", 0.1959, 0.3949, 0.5913], ["O", 0.3357, 0.1902, 0.2265], ["O", 0.2851, 0.2041, 0.3227], ["O", 0.3092, 0.7012, 0.8907], ["N", 0.4858, 0.9543, 0.6005], ["O", 0.9769, 0.4408, 0.5968], ["O", 0.739, 0.4776, 0.5899], ["Ta", 0.0593, 0.1668, 0.7356], ["Ta", 0.6843, 0.3435, 0.7574], ["O", 0.1701, 0.8461, 0.8864], ["O", 0.8631, 0.3944, 0.7859], ["Ta", 0.0097, 0.8652, 0.5891], ["O", 0.4603, 0.4442, 0.2724], ["O", 0.7478, 0.42, 0.6905], ["O", 0.7587, 0.7245, 0.4355], ["Ta", 0.9085, 0.7326, 0.4792], ["O", 0.0034, 0.5131, 0.4883], ["O", 0.9478, 0.2043, 0.5193], ["O", 0.8523, 0.779, 0.632], ["Ta", 0.4077, 0.0432, 0.4277], ["Ta", 0.6619, 0.8165, 0.4113], ["O", 0.0439, 0.7409, 0.4369], ["N", 0.1629, 0.8802, 0.6213], ["O", 0.978, 0.9056, 0.5124], ["Ta", 0.8513, 0.1289, 0.4559], ["Ta", 0.3629, 0.5037, 0.4314], ["O", 0.4659, 0.0284, 0.4966], ["Ta", 0.0331, 0.5689, 0.7727], ["Ta", 0.1427, 0.1363, 0.3768], ["Ta", 0.8731, 0.4601, 0.5449], ["N", 0.5062, 0.1836, 0.7882], ["Ta", 0.6134, 0.0375, 0.6688], ["Ta", 0.1047, 0.4134, 0.3463], ["O", 0.9539, 0.6833, 0.5471], ["O", 0.4997, 0.2473, 0.4564], ["O", 0.6753, 0.1495, 0.7337], ["Ta", 0.3536, 0.7655, 0.578], ["Ta", 0.2633, 0.3216, 0.2732], ["O", 0.4438, 0.6613, 0.5647], ["O", 0.2437, 0.4831, 0.295], ["N", 0.4509, 0.9103, 0.713], ["O", 0.1758, 0.0659, 0.7773], ["H", 0.4194, 0.1968, 0.2419], ["H", 0.3598, 0.2238, 0.1911], ["H", 0.089, 0.2077, 0.1956], ["H", 0.8466, 0.9163, 0.2105], ["H", 0.2655, 0.6339, 0.9183], ["H", 0.4261, 0.4518, 0.87], ["H", 0.2323, 0.8021, 0.887], ["H", 0.084, 0.7768, 0.9031]]}, "structure_after_r2scan": {"lattice_angstrom": [[10.97, 0.0, 0.0], [-5.485, 9.5, 0.0], [0.0, 0.0, 25.797]], "sites_fractional": [["W", 0.1527, 0.6755, 0.0487], ["S", 0.8183, 0.3412, 0.9872], ["S", 0.8186, 0.3421, 0.109], ["W", 0.3188, 0.0085, 0.0487], ["S", 0.986, 0.6753, 0.9876], ["S", 0.9849, 0.6746, 0.109], ["W", 0.1526, 0.1754, 0.0484], ["S", 0.8189, 0.8416, 0.9871], ["S", 0.8183, 0.8414, 0.109], ["W", 0.3198, 0.5087, 0.0481], ["S", 0.9856, 0.1751, 0.9873], ["S", 0.9843, 0.1745, 0.1085], ["W", 0.486, 0.8419, 0.0487], ["S", 0.1521, 0.5082, 0.988], ["S", 0.1525, 0.508, 0.1091], ["W", 0.4861, 0.342, 0.0477], ["S", 0.1525, 0.0091, 0.9877], ["S", 0.1517, 0.0084, 0.1092], ["W", 0.652, 0.6748, 0.048], ["S", 0.3187, 0.3414, 0.9873], ["S", 0.3208, 0.3426, 0.1086], ["W", 0.8183, 0.008, 0.048], ["S", 0.4859, 0.6761, 0.9874], ["S", 0.4859, 0.6747, 0.1092], ["W", 0.6523, 0.1749, 0.0482], ["S", 0.3201, 0.8429, 0.9885], ["S", 0.3191, 0.8419, 0.1097], ["W", 0.8184, 0.5081, 0.048], ["S", 0.4851, 0.1742, 0.9873], ["S", 0.486, 0.1758, 0.1091], ["W", 0.9853, 0.8419, 0.0483], ["S", 0.6522, 0.5086, 0.9868], ["S", 0.6521, 0.5083, 0.1088], ["W", 0.9849, 0.3417, 0.0482], ["S", 0.6516, 0.008, 0.9872], ["S", 0.6528, 0.0088, 0.1092], ["Ta", 0.6067, 0.4407, 0.4437], ["O", 0.6904, 0.0373, 0.8318], ["N", 0.1404, 0.7792, 0.7381], ["Ta", 0.1269, 0.4615, 0.6536], ["O", 0.721, 0.9098, 0.3613], ["Ta", 0.7279, 0.2608, 0.3446], ["Ta", 0.5272, 0.9909, 0.7821], ["O", 0.7045, 0.4272, 0.3805], ["O", 0.4764, 0.804, 0.8076], ["O", 0.5345, 0.1145, 0.3753], ["O", 0.0323, 0.5189, 0.698], ["Ta", 0.6101, 0.4711, 0.3189], ["O", 0.4768, 0.216, 0.5804], ["Ta", 0.376, 0.1743, 0.7422], ["O", 0.7995, 0.2476, 0.4151], ["O", 0.9618, 0.1136, 0.4284], ["O", 0.9855, 0.9926, 0.7051], ["O", 0.9817, 0.9684, 0.3518], ["O", 0.2632, 0.5528, 0.4798], ["O", 0.6416, 0.3196, 0.2926], ["O", 0.1554, 0.2593, 0.2115], ["O", 0.3368, 0.9375, 0.8069], ["Ta", 0.1764, 0.6656, 0.4538], ["O", 0.4592, 0.5509, 0.7768], ["O", 0.2763, 0.2893, 0.7324], ["N", 0.9876, 0.6698, 0.8204], ["Ta", 0.4559, 0.4971, 0.7082], ["Ta", 0.5634, 0.1227, 0.5561], ["N", 0.5247, 0.354, 0.7111], ["O", 0.6657, 0.203, 0.6273], ["O", 0.6029, 0.6725, 0.6853], ["O", 0.9271, 0.3942, 0.3314], ["N", 0.2045, 0.3474, 0.3988], ["Ta", 0.7872, 0.8367, 0.6861], ["O", 0.9746, 0.1384, 0.7986], ["O", 0.8525, 0.9469, 0.2473], ["O", 0.758, 0.1254, 0.3102], ["O", 0.7518, 0.2549, 0.5235], ["Ta", 0.3957, 0.4596, 0.5616], ["N", 0.4808, 0.4893, 0.4853], ["O", 0.716, 0.7669, 0.8459], ["Ta", 0.812, 0.6778, 0.8104], ["N", 0.1878, 0.5394, 0.7963], ["O", 0.0415, 0.2761, 0.6894], ["O", 0.2449, 0.7562, 0.5202], ["O", 0.6956, 0.4779, 0.8035], ["N", 0.7461, 0.9639, 0.6506], ["Ta", 0.2698, 0.8451, 0.6808], ["N", 0.2557, 0.6812, 0.6372], ["O", 0.3847, 0.4978, 0.8792], ["O", 0.078, 0.0584, 0.605], ["O", 0.9669, 0.8925, 0.8231], ["N", 0.0445, 0.212, 0.3182], ["Ta", 0.1383, 0.8739, 0.804], ["O", 0.3508, 0.059, 0.6868], ["Ta", 0.6068, 0.3572, 0.6366], ["Ta", 0.1132, 0.2066, 0.5608], ["O", 0.7381, 0.9061, 0.7533], ["Ta", 0.8042, 0.9583, 0.8176], ["O", 0.516, 0.4912, 0.3845], ["Ta", 0.8691, 0.0289, 0.313], ["O", 0.1755, 0.5782, 0.3882], ["O", 0.7342, 0.6368, 0.2965], ["N", 0.4908, 0.4464, 0.6194], ["O", 0.4741, 0.7064, 0.4132], ["O", 0.2388, 0.0735, 0.4214], ["O", 0.7701, 0.5258, 0.4864], ["O", 0.8184, 0.7155, 0.7424], ["Ta", 0.3661, 0.6178, 0.8277], ["O", 0.3108, 0.8522, 0.4222], ["N", 0.6849, 0.9735, 0.4737], ["O", 0.2743, 0.263, 0.5239], ["O", 0.2993, 0.5062, 0.6865], ["N", 0.2043, 0.3847, 0.5932], ["O", 0.3291, 0.1663, 0.2347], ["O", 0.2653, 0.1849, 0.3285], ["O", 0.3063, 0.6962, 0.888], ["N", 0.5001, 0.9505, 0.5974], ["O", 0.993, 0.4436, 0.5948], ["O", 0.745, 0.4665, 0.5878], ["Ta", 0.0744, 0.1635, 0.7372], ["Ta", 0.699, 0.3406, 0.7557], ["O", 0.1845, 0.8517, 0.885], ["O", 0.8774, 0.3903, 0.7839], ["Ta", 0.0301, 0.8638, 0.591], ["O", 0.4467, 0.4249, 0.2768], ["O", 0.761, 0.4143, 0.6883], ["O", 0.7647, 0.7436, 0.4456], ["Ta", 0.9156, 0.7358, 0.4819], ["O", 0.0047, 0.5091, 0.4853], ["O", 0.9612, 0.204, 0.5264], ["O", 0.8741, 0.7762, 0.6349], ["Ta", 0.4003, 0.0487, 0.4281], ["Ta", 0.6623, 0.8342, 0.426], ["O", 0.0428, 0.7369, 0.4366], ["N", 0.188, 0.8747, 0.6182], ["O", 0.9989, 0.9106, 0.516], ["Ta", 0.8404, 0.155, 0.467], ["Ta", 0.3655, 0.5091, 0.4333], ["O", 0.4579, 0.0309, 0.4965], ["Ta", 0.0454, 0.5662, 0.7704], ["Ta", 0.1276, 0.1365, 0.3843], ["Ta", 0.8845, 0.459, 0.5448], ["N", 0.5211, 0.1796, 0.7859], ["Ta", 0.6262, 0.0319, 0.6667], ["Ta", 0.1047, 0.4111, 0.346], ["O", 0.9609, 0.6784, 0.548], ["O", 0.5101, 0.2556, 0.4554], ["O", 0.689, 0.144, 0.7314], ["Ta", 0.3588, 0.7629, 0.5764], ["Ta", 0.2496, 0.2972, 0.2756], ["O", 0.4457, 0.6553, 0.564], ["O", 0.2334, 0.4655, 0.2921], ["N", 0.4656, 0.9035, 0.7116], ["O", 0.1889, 0.0646, 0.7753], ["H", 0.4117, 0.1724, 0.2509], ["H", 0.3525, 0.19, 0.1985], ["H", 0.0705, 0.1867, 0.1949], ["H", 0.8275, 0.8479, 0.2447], ["H", 0.2412, 0.6213, 0.9103], ["H", 0.4332, 0.4485, 0.8698], ["H", 0.2407, 0.8, 0.8843], ["H", 0.0967, 0.7865, 0.9019]]}, "definitions": "The barrier for holes is the channel's valence edge less the insulator's, and that for electrons is the insulator's conduction edge less the channel's. By our own rule, the glass's valence edge passes over one filled level for every 20 anions, which in oxides usually puts it 0.2 to 0.7 eV under the highest, and with nitrogen can put it further. Its conduction edge passes over up to as many empty levels that are spread over fewer than ten atoms.", "run_times": ["r²SCAN and HSE06 on the channel in our DFT code, 2 runs (3 to 12 atoms): 22 to 28 s each on 16 vCPUs (AMD EPYC, Intel Xeon).", "melt, quench and vibrations of the glass with PET-MAD, 6 runs (98 atoms): 875 to 1,927 s each on 4 vCPUs (AMD EPYC, Intel Xeon).", "r²SCAN relaxation of the glass in our DFT code, 6 runs (98 atoms): 231 to 606 s each on 16 vCPUs (AMD EPYC, Intel Xeon).", "levels of the glass in our DFT code, once with HSE06 and twice with dielectric-dependent PBE0, 6 runs (98 atoms): 158 to 317 s each on 16 vCPUs (AMD EPYC).", "melt and quench of the film with PET-MAD, 16 runs (123 atoms): 1,409 to 2,409 s each on 4 vCPUs (AMD EPYC).", "relaxation of the sheet on the film with PET-MAD and D3, 16 runs (159 atoms): 415 to 736 s each on 4 vCPUs (AMD EPYC).", "r²SCAN+rVV10 relaxation of the stack in our DFT code, 16 runs (159 atoms): 61 to 128 s each on 16 vCPUs (AMD EPYC, Intel Xeon)."]}